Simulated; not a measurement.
{"formula": "In2Ta3Se6", "space_group": "P-6m2", "property": "optical response and colour of a metal", "method": {"name": "r²SCAN+rVV10", "program": "dft", "known_error": "In our tests on 21 metals, its reflectance near 633 nm missed the measured one by 4 percentage points in the median, but by 19 to 28 in copper, TiN and AuAl₂, and in an earlier test by 38 in VN."}, "notes": ["The spectrum is that of independent particles, without local fields or spin–orbit coupling. The free electrons' damping isn't calculated, but taken as 0.1 eV. The transitions between bands are smeared by 0.1 eV, and their lifetimes, which would smooth peaks and dips, are left out.", "A reflectance is a flat surface's at normal incidence, and the colour is that of its mirror reflection in daylight. They and ε are means over polarisations. The film is free-standing and has that mean ε, and the sunlight is AM1.5G. The sphere is far smaller than the wavelength, and a value for a range is a mean over photon energy.", "Local fields would change ε most for light polarised perpendicular to its layers.", "The lowest plasmon is taken as the first energy at which ε₁ rises through zero with an ε₂ under 2, or under 5 if that zero is sharp. The strongest peak of energy loss can lie far higher. Over 8 eV ε₁ often grazes zero, so the plasmon can be many eV wide, and another zero could have counted. Its energy hasn't been tested against measurement."], "caution": "The crystal's structure or ground state is in some doubt; see the notes after the results.", "structure": {"cell": {"a": 3.461, "c": 23.899}, "sites": [["In", "2g", 0, 0, 0.1802], ["Ta", "1a", 0, 0, 0], ["Ta", "2g", 0, 0, 0.3553], ["Se", "2h", "1/3", "2/3", 0.0695], ["Se", "2h", "1/3", "2/3", 0.2853], ["Se", "2h", "1/3", "2/3", 0.4239]], "relaxed_in": "r²SCAN+rVV10", "starting_structure": "a calculated one from the Alexandria database"}, "values": {"unscreened_plasma_energy_of_free_electrons_eV": 1.87, "least_unscreened_plasma_energy_over_polarisations_eV": 1.28, "polarisation_of_plasmon_and_onset": "across c", "lowest_plasmon_eV": 19.86, "interband_onset_eV": null, "reflectance_percent": {"450 nm": 47, "550 nm": 38, "633 nm": 36, "650 nm": 37}, "permittivity_at_633_nm": {"ε1": 9.6, "ε2": 8.7}, "interband_ε2": {"0.5 eV": 33, "0.75 eV": 24, "1 eV": 14, "1.25 eV": 10, "1.5 eV": 4.5, "2 eV": 8.2, "3 eV": 11, "5 eV": 14}, "colour_CIELAB": {"L*": 68, "a*": 0, "b*": -8, "C*": 8}, "sunlight_absorbed_by_an_opaque_piece_percent": 60, "daylight_through_a_10_nm_film_percent": 38, "width_of_hyperbolic_range_eV": 0.0, "absorption_of_a_small_sphere_in_water_um2_per_um3": {"400 to 700 nm": 9.7, "700 to 1350 nm": 6.2}, "mean_interband_ε2_from_800_to_2500_nm": 16}, "ground_state": {"method": "r²SCAN+rVV10", "program": "dft", "energy_above_hull_meV_per_atom": 17, "magnetic_order": "none"}, "notes_on_the_results": {"notes": ["The free electrons' plasma energy is 1.87 eV (2.1 across c and 1.3 along c). The plasmon is given for light polarised across c, where the crystal conducts best. That polarisation's ε₁ first rises through zero at 0.33 eV, but with an ε₂ of 24 that is too damped to count as a plasmon. The lowest zero that is sharp, or has little loss, is the plasmon at 19.86 eV.", "Up to 8 eV, the mean ε₂ of the transitions between bands has local peaks of 35 at 0.6 eV, 17 at 2.7 eV and 14 at 4.7 eV. For light polarised across c, the ε₂ of the transitions between bands is already over 1 at 0.3 eV, the lowest energy that is looked at, so no onset is given. A clear window, in which it stays under 1 just above the plasmon, is looked for only where the plasmon lies under 5 eV.", "At 633 nm, depending on the polarisation, it reflects 38% across c and 32% along c, a contrast of 6 points.", "Between 0.5 and 5 eV, a small sphere of it in water absorbs with its most prominent peak at 1.32 eV, where its cross-section for each volume is 9.9 μm² per μm³ and ε is 3.4 + 7.6i for the polarisation that absorbs most. By 5 eV that cross-section has risen further, to 39. The sphere's plasmon needs ε₁ near −3.5 and a small ε₂.", "From 4.79 eV to 5.24 eV, ε₁ is negative for one polarisation and positive for another, and that is the widest of several such stretches. But to count as hyperbolic it has to be larger in size than ε₂ in both, and no such range is 0.05 eV wide. Within that stretch it comes nearest at 5.02 eV, where ε is −0.99 + 11i across c and 1.8 + 18i along c.", "The remaining notes are on the crystal's structure and ground state.", "Another structure of this formula, one built by analogy with a form of In₂Ta₃S₆, in space group R32, lies 14 meV per atom below the crystal."]}, "run_times": {"this_property": ["r²SCAN+rVV10 single point with independent-particle optics (11 atoms, 338 k-points, 166 bands, k·p interpolation between the k-points): 3.1 min on 4 vCPUs (Intel Xeon)."]}}